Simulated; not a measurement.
{"formula": "C12H13N3S", "space_group": "P-1", "property": "band gap under pressure", "method": {"name": "r²SCAN+rVV10, from cells of slightly less and more volume with the shape and atoms relaxed, at 0 K", "program": "dft", "known_error": "In our tests of r²SCAN on nine mostly stiff crystals without moments, the gap's dE/d ln V was on average 1.0 eV from the measured one and its dE/dP 7 meV per GPa, though a soft crystal's error per GPa can be many times that."}, "notes": ["Its molecules, chains or layers are only weakly bound to one another, so the modulus, and any slope per GPa, is rough.", "The remaining notes are on the crystal's structure and ground state.", "In a crystal of molecules, the gap in r²SCAN+rVV10 was typically 35 to 45% narrower than by G₀W₀ in our tests."], "caution": "Some of these results are doubtful; see the notes after them.", "structure": {"cell": {"a": 5.941, "b": 7.135, "c": 13.182, "alpha": 100.16, "beta": 92.89, "gamma": 92.93}, "sites": [["C", "2i", 0.0188, 0.2231, 0.3189], ["C", "2i", 0.0314, 0.2355, 0.4295], ["C", "2i", 0.1158, 0.839, 0.9074], ["C", "2i", 0.1179, 0.3389, 0.7782], ["C", "2i", 0.1909, 0.2669, 0.2627], ["C", "2i", 0.2116, 0.2449, 0.5015], ["C", "2i", 0.2223, 0.2527, 0.6913], ["C", "2i", 0.2272, 0.3507, 0.8749], ["C", "2i", 0.4208, 0.3421, 0.3079], ["C", "2i", 0.4311, 0.1754, 0.7002], ["C", "2i", 0.4382, 0.2772, 0.885], ["C", "2i", 0.4614, 0.8112, 0.2025], ["H", "2i", 0.0437, 0.601, 0.2307], ["H", "2i", 0.1457, 0.825, 0.7182], ["H", "2i", 0.1357, 0.8552, 0.9912], ["H", "2i", 0.1521, 0.9773, 0.8854], ["H", "2i", 0.148, 0.4199, 0.9428], ["H", "2i", 0.2323, 0.7367, 0.8724], ["H", "2i", 0.2987, 0.8716, 0.1959], ["H", "2i", 0.3921, 0.2477, 0.4957], ["H", "2i", 0.4066, 0.4571, 0.3737], ["H", "2i", 0.5199, 0.3991, 0.2515], ["H", "2i", 0.4784, 0.7122, 0.039], ["H", "2i", 0.5109, 0.1079, 0.6323], ["H", "2i", 0.4853, 0.7682, 0.6643], ["N", "2i", 0.1118, 0.7582, 0.4203], ["N", "2i", 0.1154, 0.248, 0.5926], ["N", "2i", 0.1628, 0.767, 0.5181], ["S", "2i", 0.1715, 0.2468, 0.1285]], "relaxed_in": "r²SCAN+rVV10", "starting_structure": "a measured one from the Crystallography Open Database"}, "values": {"gap_slope_with_pressure_meV_per_GPa": -79.6, "gap_slope_with_log_volume_eV": 0.93, "least_direct_gap_slope_with_log_volume_eV": 0.71, "hydrostatic_bulk_modulus_GPa": 11.7}, "ground_state": {"method": "r²SCAN+rVV10", "program": "dft", "energy_above_hull_meV_per_atom": 236, "band_gap_eV": 2.89, "magnetic_order": "none"}, "notes_on_the_results": {"notes": ["With 2% less and more volume (steps of 0.02 in ln V), and the shape and atoms relaxed, the pressure changes by +0.25 and −0.21 GPa, which is a bulk modulus of 11.7 GPa. Each 1% of volume changes a by 0.31%, b by 0.47% and c by 0.22%, and the angles too.", "The r²SCAN+rVV10 gap changes by −21 meV when squeezed and by +16 meV when stretched, so dE/d ln V is 0.93 eV and dE/dP is −79.6 meV per GPa.", "The least direct gap changes by −15 meV when squeezed and by +13 meV when stretched, so its dE/d ln V is 0.71 eV and its dE/dP is −61.0 meV per GPa.", "A slope of under 1 eV in the volume is within the method's error, so even its sign is unsure."]}, "run_times": {"this_property": ["r²SCAN+rVV10 relaxation in a fixed cell, 11 runs (58 atoms, 80 k-points): from 39 s (1 step) to 3.9 min (12 steps) on 16 vCPUs (Intel Xeon), summing to 25 min.", "r²SCAN+rVV10 single point with band energies, 3 runs (58 atoms, 24 k-points, bands at 64 k-points): 25 to 43 s each on 16 vCPUs (Intel Xeon), summing to 94 s.", "Together these used 7.1 vCPU-hours."]}}